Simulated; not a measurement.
{"material": "amorphous Zr₅₀Si₃₁Al₁₉", "nominal_atomic_percent": {"Al": 19.0, "Si": 31.0, "Zr": 50.0}, "how_its_cells_were_made": "The learned potential PET-MAD-S 1.6 cooled 6 melts of about 100 atoms (starting temperature 2300 to 2900 K) at 26 to 31 K/ps, with its pressure corrected to DFT's, to 45% of their starting temperature, and then to 300 K in a few ps. VASP, in r²SCAN at one k-point, without spin, then relaxed each glass's atoms and volume at 0 K. So fast a quench leaves more disorder than a real glass has, and the composition may really crystallise or unmix.", "cell": "Number 2 of 6. One cell's values scatter about the glass's.", "atoms_in_the_cell": {"Al": 20, "Si": 32, "Zr": 52}, "structure": {"method": "A learned potential's quench, relaxed in r²SCAN by VASP.", "cubic_cell_side_angstrom": 12.542, "positions_angstrom": {"Al": [[1.71, 7.81, 4.87], [8.14, 11.98, 3.3], [11.87, 1.37, 0.76], [2.87, 9.59, 3.23], [0.07, 1.96, 8.56], [0.14, 11.82, 8.62], [2.31, 8.44, 11.76], [4.3, 11.5, 8.59], [9.57, 2.42, 11.94], [11.13, 3.17, 2.29], [6.21, 8.55, 11.48], [1.08, 11.22, 4.72], [9.46, 0.04, 0.88], [7.56, 3.85, 7.81], [6.1, 0.99, 3.92], [4.53, 5.07, 2.12], [11.24, 7.47, 9.4], [5.63, 11.27, 10.88], [1.29, 1.2, 4.41], [2.17, 5.18, 3.36]], "Si": [[5.6, 1.45, 11.09], [8.46, 12.1, 7.99], [10.14, 8.3, 7.15], [7.23, 6.15, 11.87], [3.7, 0.05, 12.16], [6.35, 9.19, 5.72], [11.17, 6.1, 11.59], [10.41, 2.38, 4.55], [7.33, 6.36, 4.24], [9.85, 10.64, 11.87], [8.71, 7.94, 8.98], [7.61, 2.71, 10.2], [11.15, 10.58, 4.67], [12.21, 6.44, 3.95], [5.57, 2.78, 2.44], [1.55, 1.23, 12.22], [5.11, 7.83, 7.29], [3.55, 12.36, 4.51], [3.64, 5.97, 9.38], [2.7, 4.11, 10.71], [2.16, 10.32, 8.3], [4.1, 2.45, 7.38], [4.66, 7.94, 2.07], [2.33, 5.38, 5.8], [10.35, 7.38, 1.65], [0.79, 8.93, 9.65], [2.14, 4.88, 0.39], [7.78, 9.44, 3.46], [1.58, 9.87, 1.01], [7.37, 4.66, 2.57], [11.78, 4.77, 9.02], [12.17, 11.34, 0.84]], "Zr": [[12.34, 5.49, 1.48], [10.4, 3.72, 6.9], [3.83, 2.75, 0.2], [6.73, 9.87, 8.5], [12.5, 9.05, 2.94], [10.3, 10.31, 9.18], [8.44, 2.22, 2.46], [12.46, 3.42, 11.29], [4.55, 6.96, 4.58], [7.27, 7.35, 1.75], [2.14, 7.3, 1.7], [9.75, 5.01, 3.91], [11.37, 0.24, 3.15], [4.4, 6.3, 12.04], [11.46, 0.23, 10.93], [9.38, 4.95, 0.71], [3.57, 2.99, 4.65], [3.66, 9.91, 6.13], [3.99, 8.79, 9.73], [7.78, 6.77, 6.74], [5.98, 0.39, 1.02], [2.24, 12.29, 1.99], [2.32, 7.46, 7.56], [2.29, 0.33, 6.95], [2.87, 1.48, 9.83], [12.0, 8.79, 12.12], [0.17, 3.79, 4.71], [12.51, 9.55, 6.79], [11.4, 0.37, 6.33], [8.81, 10.46, 5.84], [8.12, 0.05, 10.85], [4.23, 10.04, 0.5], [1.64, 11.18, 11.12], [9.99, 9.96, 2.06], [6.36, 6.6, 9.4], [6.2, 1.08, 8.5], [4.84, 5.08, 7.0], [5.82, 12.02, 6.16], [9.1, 5.02, 10.06], [6.7, 3.67, 0.06], [7.39, 10.43, 0.76], [12.07, 6.25, 6.7], [9.07, 8.09, 11.56], [6.64, 3.63, 5.04], [9.8, 1.87, 8.95], [5.41, 10.59, 3.45], [1.4, 2.78, 2.02], [8.42, 1.24, 5.8], [9.86, 7.93, 4.53], [1.91, 4.1, 8.1], [5.14, 3.74, 9.72], [1.15, 6.31, 10.57]]}}, "density": {"method": "The volume that VASP's r²SCAN gave after the learned potential's quench.", "known_error": "Against 31 measured amorphous metals it was 3% high on average, and its root-mean-square error in a change was 9%.", "g_per_cm3": 5.2}, "resistivity": {"method": "Calculated by the Kubo–Greenwood formula, in r²SCAN without spin, by our plane-wave PAW DFT code, at 500 eV on a shifted 3×3×3 mesh. The formula's delta function is broadened to a half-width of 0.1 eV at 1/e of its height. The conductivity is averaged over the axes. The structure is VASP's relaxed one, with no thermal motion, so the temperature enters only by the Fermi function. Spin–orbit coupling, localisation beyond the cell, and a real sample's impurities, voids and surfaces are left out.", "known_error": "It narrowly missed our bar on 93 measured amorphous metals with under 40% of Mn, Fe and Co. It was about 10% low on average, and the root-mean-square error of the logarithm was 26% (32% among films), against 53% for one constant. By a split made afterwards, the 71 that are based on transition metals give 21% against 28%, with 83% of clearly different pairs in the right order, where our bar is 85%. All ten that measure over 300 µΩ cm came out at 0.4 to 0.7 of that. Only one of the 93 held nitrogen, and none was a boride or phosphide of an early transition metal.", "at_300_k_microohm_cm": 223.0, "at_other_broadenings_microohm_cm": {"0.05 eV": 246.0, "0.2 eV": 220.0, "0.4 eV": 207.0}, "notes_on_the_results": {"cautions": ["The ten checked alloys that were calculated at over 200 µΩ cm came out at 0.5 to 1.4 of their measured values, and mostly too low."]}}, "density_of_states": {"method": "Our sums over the same levels, in r²SCAN without spin, by our plane-wave PAW DFT code, each broadened by exp(−x²/s²) with s = 0.15 eV, and counting both spins.", "known_error": "It wasn't checked against measurements. A measured Sommerfeld coefficient is larger than the bare one, by the electrons' coupling to vibrations and spins.", "at_the_fermi_level_per_ev_and_atom": 0.51}, "run_times": ["r²SCAN ground state and Kubo–Greenwood sums in our DFT code (104 atoms): 160 s on 16 vCPUs (AMD EPYC)."]}